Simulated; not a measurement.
{"formula": "TiMo(PO4)3", "space_group": "R3c", "property": "magnetic ordering temperature, exchange couplings and magnons", "method": {"name": "r²SCAN+U (U = 1.4 eV on Ti and 2.7 eV on Mo) fit to collinear orders' energies, with a classical Monte Carlo", "program": "The DFT code and UppASD 6.0.2", "known_error": "On oxides and fluorides with a U it was mostly too low, and came within a quarter of the measured ordering temperature for 7 of 9 in our first test but only 1 of 11 in a second, where it gave 0.1 to 2 times the measured one, and it was far too high for a ferromagnetic iodide."}, "notes": ["These values belong to the calculated collinear order, which may well not be the real one, and another order would have others.", "The couplings are from the energies of collinear orders, with the relaxed crystal held. 10 runs were made, in cells of up to 68 atoms. The k-meshes have 12 to 27 points.", "The magnons are from linear spin-wave theory without anisotropy.", "The Curie–Weiss temperature is much rougher than an ordering temperature, and can have the wrong sign where couplings compete.", "A coupling's neighbours are the number of such pairs that an atom of its first site has, on average.", "With the same couplings, quantum spins S would have mean-field and Curie–Weiss temperatures (S + 1)/S times as large as these classical ones.", "With a U the couplings and magnons may still be too strong. Classical spins order too low, which can hide that in the temperature.", "The remaining notes are on the crystal's structure and ground state.", "The gap in r²SCAN+U may be too narrow, but a U on Mo or W can also open a gap in a crystal that is really a metal.", "r²SCAN+U can choose the wrong magnetic order, or give one to a crystal that really has none.", "A U can give moments to a compound with one d electron that really has none, as it does the metal SrVO₃, and VO₂, whose ions really pair."], "caution": "The crystal's structure or ground state is in some doubt; see the notes after the results.", "structure": {"cell": {"a": 8.633, "c": 21.44}, "sites": [["Ti", "6a", 0, 0, -0.0004], ["Mo", "6a", 0, 0, 0.2201], ["P", "18b", 0.0029, 0.2859, 0.1096], ["O", "18b", 0.0205, 0.1927, 0.0527], ["O", "18b", 0.0283, 0.1961, 0.772], ["O", "18b", 0.1573, 0.468, 0.8361], ["O", "18b", 0.1657, 0.4708, 0.1157]], "relaxed_in": "r²SCAN+U (U = 1.4 eV on Ti and 2.7 eV on Mo)", "starting_structure": "a calculated one from the Materials Project"}, "values": {"neel_temperature_K": 0.61, "mean_field_temperature_K": 0.8, "curie_weiss_temperature_K": -0.58, "model_keeps_the_order": true, "magnon_bandwidth_meV": 0.47, "fastest_magnon_speed_km_per_s": 0.25, "slowest_magnon_speed_km_per_s": 0.21, "mean_spins_with_what_they_induce_μB": {"Mo": 1.0}, "chief_couplings": [{"pair": "Mo–Mo", "distance_Å": 6.13, "neighbours": 6, "spins": "opposed", "J_meV": -0.03}, {"pair": "Mo–Mo", "distance_Å": 8.71, "neighbours": 6, "spins": "parallel", "J_meV": 0.0}]}, "ground_state": {"method": "r²SCAN+U", "program": "dft", "energy_above_hull_meV_per_atom": 19, "magnetic_order": "antiferromagnetic", "kind_of_order_is_decided_in_this_method": false}, "notes_on_the_results": {"notes": ["They are fitted to E = −Σ J e·e over pairs of unit vectors, so a positive J favours parallel spins. There are 3 couplings, out to 8.7 Å, which take in those of longer bonds. Of the couplings, 1 is too small to tell from none, and taken as none. The fit misses the energies by 0.01 meV per spin, where those energies span 0.18 meV per spin.", "All of one atom's couplings add up to: Mo +0.21 meV. In such a sum each counts as positive where it favours this order. In the model, parallel spins lie 0.18 meV per spin above this order, with the structure held.", "In the model this order is stable against every small turn, so no spiral, canting or other order lies lower.", "The remaining notes are on the crystal's structure and ground state.", "The magnetic order is undecided, since the lowest states are too close to rank with confidence.", "The gap depends on the order: in r²SCAN+U and on the same k-points, another state, with a net moment of 1.0 μB per formula unit, has a gap that is 0.32 eV narrower."]}, "run_times": {"this_property": ["r²SCAN+U single point, 9 runs (spin-polarised): from 16 s (34 atoms, 3×3×3 k-mesh) to 61 s (68 atoms, 15 k-points) on 16 vCPUs (AMD EPYC), summing to 5.7 min.", "r²SCAN+U single point (34 atoms, 3×3×3 k-mesh, spin-polarised): 48 s on 4 vCPUs (AMD EPYC).", "UppASD, classical Heisenberg Monte Carlo temperature scan with the model's ground state and spin waves (2 spins and 12 couplings per cell, supercells of some thousands of spins): 18 s on 16 vCPUs (AMD EPYC).", "Together these used 99 vCPU-minutes."]}}